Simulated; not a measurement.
{"formula": "Ba4Ga5", "space_group": "P6_3/mmc", "property": "electric field gradients and quadrupole couplings", "method": {"name": "r²SCAN", "program": "dft", "known_error": "In our tests on 74 crystals, 83 quadrupole couplings of various elements lay typically 10% from the measured ones, and within 25% four times in five, though small ones can be far off."}, "caution": "Some of these results are doubtful; see the notes after them.", "values": {"sites": null}, "structure": {"cell": {"a": 6.012, "c": 17.541}, "sites": [["Ba", "4e", 0, 0, 0.1457], ["Ba", "4f", "1/3", "2/3", 0.0707], ["Ga", "4f", "1/3", "2/3", 0.6409], ["Ga", "6h", 0.4868, 0.9736, 0.25]], "relaxed_in": "r²SCAN", "starting_structure": "a guess, made by putting other elements into another crystal's structure, and relaxing or resizing it with learned potentials"}, "ground_state": {"method": "r²SCAN", "program": "dft", "energy_above_hull_meV_per_atom": 41, "magnetic_order": "none", "kind_of_order_is_decided_in_this_method": false}, "notes_on_the_results": {"notes": ["The gradients are for atoms at rest. Vzz is the tensor's principal value of largest size, in 10²¹ V/m², and η its asymmetry. C_Q is the size of eQVzz/h, for ⁶⁹Ga, which has spin 3/2 and Q = +171 mb (Stone, IAEA, INDC(NDS)-0833, 2021). A site's number counts its element's sites in the structure's order. None is given as a value, since a gradient at Ga didn't settle.", "The gradient at Ga1 didn't settle, since its Vzz of about −0.54 changes by 0.16 on a coarser mesh of k-points.", "At Ga2, Vzz = −4.23 along c and η = 0.44, so ⁶⁹Ga has C_Q = 17.5 MHz and its NQR line at 9.03 MHz.", "By Löwdin's projections, Ga2's p orbital along the axis of Vzz holds 0.76 electrons, and the two across it 0.66 each on average. These counts move charge from anions to cations, so they compare only between sites with like neighbours, and to about 0.03 electron. In our tests an imbalance of under 0.2 electron followed the gradient poorly.", "Vzz at other sites: Ba1 +3.49, Ba2 −13.9.", "At another element's site that isn't called unsure, a coarser mesh of k-points may change the gradient by up to a quarter, or by 0.04 × 10²¹ V/m² where it is small.", "The remaining notes are on the crystal's structure and ground state.", "The magnetic order is undecided, since the lowest states are too close to rank with confidence."]}, "run_times": {"this_property": ["r²SCAN single point with electric field gradients, 2 runs (18 atoms): 11 s (192 k-points) and 21 s (484 k-points) on 16 vCPUs (AMD EPYC).", "r²SCAN single point (18 atoms, 192 k-points): 14 s on 16 vCPUs (AMD EPYC).", "Together these used 12 vCPU-minutes."]}}